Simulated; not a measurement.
{"material": "amorphous Si₆₃C₂₃H₁₄ at 2.222 g/cm³", "nominal_atomic_percent": {"C": 23.0, "H": 14.0, "Si": 63.0}, "how_its_cells_were_made": "Learned potentials (NEPs) cooled 6 melts of about 113 atoms (starting temperature 2800 to 3400 K) at 6.2 to 100 K/ps, at the stated density. Of several coolings of each, the amorphous one of lowest energy was annealed by the learned potential PET-MAD. The amorphous ones were 1 from NEP89 and 5 from the NEP fitted to PBEsol. VASP, in r²SCAN+rVV10 without spin, then relaxed each glass's atoms at 0 K. Springs hindered gas molecules from forming while it was hot. The density is an input. So fast a quench leaves far more dangling bonds than a real film has, and the composition may really crystallise or unmix.", "cell": "Number 1 of 6. One cell's values scatter about the glass's.", "atoms_in_the_cell": {"C": 26, "H": 16, "Si": 71}, "structure": {"method": "A learned potential's quench, last relaxed in r²SCAN+rVV10 by our DFT code.", "cubic_cell_side_angstrom": 12.018, "positions_angstrom": {"C": [[9.16, 8.79, 9.5], [8.93, 7.12, 0.06], [8.69, 1.66, 1.29], [6.53, 0.02, 2.84], [11.93, 7.39, 9.68], [11.2, 4.42, 0.78], [5.19, 6.82, 10.61], [11.05, 6.37, 9.94], [8.19, 9.79, 6.54], [6.39, 9.76, 0.01], [9.77, 7.39, 5.37], [6.52, 10.54, 3.16], [6.2, 0.84, 11.84], [6.0, 3.86, 10.97], [7.77, 2.26, 9.36], [5.78, 5.92, 1.56], [6.41, 0.54, 6.87], [5.99, 8.82, 8.79], [6.0, 10.3, 4.56], [10.84, 2.99, 10.2], [10.44, 4.96, 6.05], [6.82, 5.23, 4.79], [8.64, 2.53, 0.26], [10.09, 6.18, 5.7], [7.62, 11.19, 9.43], [7.71, 7.96, 3.44]], "H": [[11.0, 4.18, 1.83], [9.73, 7.72, 0.51], [6.63, 4.38, 4.13], [7.07, 4.87, 5.79], [8.15, 11.92, 4.96], [7.06, 0.6, 3.6], [7.68, 2.71, 5.7], [9.52, 1.65, 2.0], [8.46, 7.21, 3.18], [8.89, 6.17, 0.58], [11.18, 5.51, 0.69], [7.99, 7.64, 0.25], [7.14, 7.32, 6.14], [7.71, 5.73, 4.4], [9.06, 4.76, 11.05], [5.5, 0.4, 2.84]], "Si": [[4.7, 0.12, 7.5], [6.29, 2.25, 6.02], [5.48, 8.7, 10.72], [2.6, 11.67, 4.26], [3.88, 10.38, 10.6], [3.24, 1.18, 5.88], [11.26, 8.0, 4.32], [1.67, 2.82, 2.46], [7.12, 11.18, 5.76], [7.9, 5.8, 8.73], [7.73, 9.52, 8.43], [11.78, 3.95, 5.32], [11.42, 1.67, 5.49], [3.95, 1.92, 8.82], [3.24, 6.57, 10.88], [0.34, 2.05, 10.89], [9.65, 4.57, 7.7], [0.96, 3.79, 0.41], [8.18, 10.24, 0.56], [12.0, 11.01, 2.38], [9.24, 7.02, 10.23], [1.62, 1.44, 8.92], [2.58, 9.69, 8.84], [11.37, 4.63, 9.29], [2.11, 6.43, 7.28], [1.63, 9.16, 2.57], [4.41, 1.36, 0.32], [1.3, 2.34, 6.79], [5.06, 3.65, 7.54], [4.03, 2.63, 2.23], [3.38, 10.59, 2.13], [6.14, 11.28, 10.78], [2.81, 11.68, 0.18], [5.82, 5.53, 11.82], [0.69, 0.87, 3.59], [5.79, 6.94, 8.73], [0.84, 6.88, 2.6], [4.76, 9.26, 5.33], [4.24, 3.06, 10.83], [7.39, 0.34, 1.22], [7.66, 0.7, 8.28], [0.92, 11.27, 8.5], [9.91, 10.6, 6.22], [9.92, 3.71, 11.66], [1.4, 4.36, 8.14], [4.44, 5.98, 7.05], [1.4, 4.83, 3.85], [9.64, 2.44, 8.85], [5.99, 7.41, 2.68], [5.5, 9.6, 1.79], [4.52, 2.59, 4.53], [1.79, 7.54, 9.32], [9.14, 10.49, 10.43], [2.3, 5.88, 0.93], [11.02, 8.93, 9.22], [5.29, 6.4, 4.85], [11.81, 9.69, 7.17], [2.46, 9.39, 4.74], [4.24, 4.97, 2.0], [3.68, 4.8, 4.31], [7.15, 2.32, 11.17], [9.87, 0.8, 7.14], [10.31, 10.16, 3.83], [4.64, 9.73, 7.69], [11.49, 10.92, 10.32], [8.22, 9.65, 2.81], [6.73, 3.87, 9.18], [0.4, 11.94, 0.14], [2.36, 4.43, 10.43], [8.06, 8.2, 5.37], [0.98, 8.09, 5.96]]}}, "density": {"method": "It's an input.", "g_per_cm3": 2.22}, "pressure": {"method": "The static pressure at that density, in r²SCAN+rVV10 by our DFT code.", "known_error": "It was within 1.5 GPa of VASP's in 19 films. It depends on the quench, and isn't a prediction of a deposited film's stress.", "gpa": -1.6}, "thermal_conductivity": {"method": "Calculated by the harmonic theory of Allen and Feldman, in r²SCAN+rVV10 without spin, by our plane-wave PAW DFT code. That relaxed the cell's atoms again at its volume, to 0.003 eV/Å, and found its force constants by perturbation theory, at 500 eV and the k-point (¼, ¼, ¼). They were interpolated to 4×4×4 wavevectors. The long-ranged forces of the Born charges are left out in this cell, where the filled and empty levels at that k-point, which may be a defect's, lie within 0.5 eV, and the levels there are smeared by 0.05 eV. A mode's diffusivity sums its couplings to the others by the heat flux, and we gave that sum's delta function a Gaussian's standard deviation of 1.2 meV, which is four spacings of the lower half of the modes. The modes have Bose–Einstein statistics, and the structure is frozen at every temperature. Anharmonicity, the long free paths of sound waves, any electrons' heat and a film's interfaces are left out.", "known_error": "It failed its check, and can read far too low. For 17 films of silicon nitride, silicon and carbon at room temperature, it gave a median 0.7 of the measured value, and 0.4 to 1.0 for eight in ten. It told them apart no better than one constant does. Hydrogenated silicon came out at a third of the measured value, and a bulk diamond-like carbon at under a tenth. Three carbon films read 0.8 to 1.5 at room temperature, and 0.4 to 0.9 at 100 K.", "cautions": ["Some of these results are doubtful; see the notes after them."], "at_300_k_w_per_m_k": 0.684, "along_x_y_and_z_at_300_k_w_per_m_k": [0.636, 0.734, 0.681], "by_temperature_w_per_m_k": {"100 K": 0.379, "150 K": 0.518, "200 K": 0.601, "250 K": 0.651, "300 K": 0.684, "400 K": 0.72, "500 K": 0.739, "600 K": 0.75}, "notes_on_the_results": {"cautions": ["In this cell, halving or doubling the Gaussian changes the value at 100 K by 11%."]}}, "run_times": ["r²SCAN+rVV10 relaxation, perturbation theory and Allen–Feldman sums in our DFT code (113 atoms): 1,337 s on 16 vCPUs (AMD EPYC)."]}